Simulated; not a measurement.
{"step": "CO* → C* + O*", "face": "CoAl(110)", "about": "Part of a network of reactions for the thermal atomic layer deposition of CoAl on itself. The slab was cut from the crystal at rev-vdW-DF2's lattice (a = 2.839 Å), and is 6.2 Å thick, with its lowest 50% of atoms held and Al and Co outermost. It's the face that NiAl and RhAl have lowest in rev-vdW-DF2, and its surface energy is 5% above that of CoAl's own lowest, (210), at the middle of the film's range of chemical potentials. In rev-vdW-DF2's tests of this slab with Cl, CO and an adatom, a finer k-mesh than the energies' moved an energy of adsorption by up to 0.02 eV (0.8%), a wider cell (where the site was the same) by 0.006 eV (0.3%), and more held layers by 0.04 eV (1.9%), where the percentages are of those energies' mean size. The clean slab has no moment in rev-vdW-DF2, but r²SCAN+rVV10 has a magnetic state that is 41 meV an atom lower, which isn't used.", "method": "Plane-wave PAW DFT in our DFT code. rev-vdW-DF2 made the structures and vibrations, from starts that learned potentials proposed, and r²SCAN+rVV10, optB88-vdW and RPBE are single points on those structures. optB88-vdW is close kin to rev-vdW-DF2, so their agreement shows little, and RPBE has no dispersion, so it binds large fragments too weakly. A star marks what is adsorbed. Each fragment is alone in its cell on a clean face, where a film that grows is crowded and rough. Energies are electronic, with no zero-point energy unless they say so. The slab is Al32Co32, with its lowest 32 atoms held, in a cell of 0.91 nm² by 22.5 Å, with a dipole correction. Its k-mesh is 2×2 shifted for structures and 3×3 shifted for energies, which are extrapolated from a Gaussian smearing of 0.2 eV. Each energy had a search for lower electronic states. rev-vdW-DF2's also tested for a magnet, and the other methods have spin only where it found one. Wavenumbers are with the slab held still, so by the reduced mass the stretch of a bond to one of its atoms is too low, by up to about half where that atom is much the lighter. Reactants and products are each at their lowest found, and apart, from runs that aren't among those timed here. Free molecules and solids were relaxed in rev-vdW-DF2 too, in cells and meshes of their own, and each method has one cutoff for them and the slab. Atoms count as bonded within 1.22 times the sum of their covalent radii plus 0.1 Å, and hollows of different stacking aren't told apart.", "search": "The learned potential PET-MAD began 18 scans and 40 guesses with the bonds half made, and refined the lowest, which it also tried at 24 other places. Another learned potential climbed from 32 copies of the lowest tops. DFT tried 1 of the lowest paths, and a lower one may exist. Moves between sites and conformers are taken to be faster than the step. One calculator jumped between all these structures, which is the likely cause of any warning on its trajectory's energy.", "known_errors": ["Against 15 barriers of small molecules on Ru, Rh, Ir and NiAl, derived from measurements (three are those of functionals that match molecular beams, one of them RPBE), the mean absolute error was 0.41 eV (46% of the mean size) in rev-vdW-DF2, 0.50 (55%) in r²SCAN+rVV10, 0.35 (39%) in optB88-vdW and 0.16 (18%) in RPBE. On average rev-vdW-DF2 put the 7 from the gas 0.56 eV (77%) too low, the 5 splittings on the surface 0.29 eV (31%) too low and the 3 recombinations 0.28 eV (22%) too high. In rev-vdW-DF2, 29 differences between them of over 0.2 eV (0.87 on average) were 58% off, and 86% had the right sign. So rev-vdW-DF2 missed our pass mark (0.2 eV and 25%, with differences under 50% off and 85% right in sign). RPBE met it. Trends between faces are barely tested. No measured case had a halogen, a precursor or a large ligand, or was on Mo or a silicide.", "A random 162 steps were searched again on PET-MAD alone, about three times as hard and from another seed. In rev-vdW-DF2 its top was over 0.1 eV lower (about 14% of a typical barrier) in 24, and that much higher in 11. Only 10 of the lower ones were converged saddles that lead to the products, and those were at most 0.5 eV lower.", "As a test of the program alone, VASP made r²SCAN+rVV10 single points on the same structures for 1099 steps of smaller fragments without spin. Its barriers differed from our DFT code's by a mean 0.004 eV (0.6% of their mean size), and by at most 0.03."], "outcome": "The top is a saddle that was converged on DFT's forces, with a negative curvature along its mode. DFT relaxations from its two sides gave the structures before and after it. Those could stop at 0.05 eV/Å, so either may be a shelf and no true minimum.", "top_above_the_reactants_eV": {"rev-vdW-DF2": 1.95, "r²SCAN+rVV10": 2.02, "optB88-vdW": 1.94, "RPBE": 2.34, "range": "0.40 eV, 19% of their mean size (0.08 eV without RPBE)"}, "top_above_the_free_molecule_eV": {"rev-vdW-DF2": -0.35, "r²SCAN+rVV10": -0.5, "optB88-vdW": -0.29, "RPBE": 0.44, "range": "0.94 eV, 238% of their mean size (0.21 eV without RPBE)", "signs": "differ, but only by RPBE's"}, "reaction_energy_eV": {"rev-vdW-DF2": 0.25, "r²SCAN+rVV10": 0.12, "optB88-vdW": 0.19, "RPBE": 0.82, "range": "0.70 eV, 203% of their mean size (0.13 eV without RPBE)", "signs": "agree"}, "rates": {"about": "By transition-state theory, at kT/h over the highest in free energy of the top and the two sides, with no tunnelling, diffusion or count of equivalent paths. Where two fragments meet, a constant is per site, and is to be multiplied by both coverages. The adsorbate's atoms vibrate harmonically on a rigid slab, with imaginary modes and those under 50 cm⁻¹ raised to that, which understates the entropy of what is loosely bound.", "°C": [200, 300, 400], "forward": {"rev-vdW-DF2_zero_point_change_to_the_top_eV": -0.07, "rev-vdW-DF2_prefactor_over_the_top_at_300_°C_per_s": "6.5e+11", "log10_rate_constant_per_s": {"rev-vdW-DF2": [-8.1, -4.6, -2.2], "r²SCAN+rVV10": [-9.0, -5.3, -2.8], "optB88-vdW": [-8.1, -4.6, -2.2], "RPBE": [-12.3, -8.1, -5.1], "range": [4.2, 3.5, 2.9], "range_without_RPBE": [0.9, 0.7, 0.6]}}, "backward": {"rev-vdW-DF2_zero_point_change_to_the_top_eV": -0.05, "rev-vdW-DF2_prefactor_over_the_top_at_300_°C_per_s": "1.1e+13", "log10_rate_constant_per_s": {"rev-vdW-DF2": [-4.5, -1.4, 0.8], "r²SCAN+rVV10": [-6.7, -3.2, -0.8], "optB88-vdW": [-5.2, -1.9, 0.3], "RPBE": [-2.6, 0.2, 2.1], "range": [4.1, 3.4, 2.9], "range_without_RPBE": [2.2, 1.8, 1.6]}}, "from_the_gas": {"about": "Of an ideal gas that is trapped at every collision, and then either leaves or takes this step, on 15 sites a nm².", "collisions_per_site_and_s_at_10_Pa": [15000.0, 14000.0, 13000.0], "log10_chance_per_collision": {"rev-vdW-DF2": [-0.5, -0.9, -1.3], "r²SCAN+rVV10": [0.0, -0.1, -0.4], "optB88-vdW": [-1.0, -1.5, -1.8], "RPBE": [-8.7, -7.8, -7.2], "range": [8.7, 7.7, 6.8], "range_without_RPBE": [1.0, 1.4, 1.4]}}}, "in_rev-vdW-DF2": {"apart": {"CO*": "C to 1 Co", "C*": "C to 3 Al and 2 Co", "O*": "O to 2 Al and 1 Co"}, "along_the_path": {"before": {"eV_against_the_top_on_the_structures_mesh": -1.76, "parting_C1–O2_Å": 1.19, "bonded": "C to 2 Al and 2 Co"}, "top": {"eV_against_the_top_on_the_structures_mesh": 0.0, "parting_C1–O2_Å": 1.75, "bonded": "C to 2 Al and 2 Co; O to 2 Al and 1 Co"}, "after": {"eV_against_the_top_on_the_structures_mesh": -1.53, "parting_C1–O2_Å": 3.1, "bonded": "C to 2 Al and 2 Co; O to 2 Al and 1 Co"}}, "at_the_top": {"bonds_to_the_slab_Å": {"C1–Co(s)": [1.75, 1.8], "C1–Al(s)": [2.3, 2.34], "O2–Al(s)": [1.86, 2.09], "O2–Co(s)": [2.04]}, "own_bonds_Å": {"C1–O2": 1.75}, "bader_charge_e": -1.87, "bader_charges_e": {"C1": -0.64, "O2": -1.22}, "work_function_eV": {"clean": 5.0, "with_it": 5.12}, "d_band_centre_of_the_bonded_atoms_when_clean_eV": -0.72, "largest_move_of_a_slab_atom_Å": 0.16, "wavenumbers_cm-1": "474i 269 351 456 538 582", "structure_Å": "C1 0.00 0.00 0.93; O2 0.43 -1.67 1.22; Al(s) -1.71 1.25 0.05; Al(s) 1.81 -1.20 0.07; Co(s) 0.82 1.12 -0.14; Co(s) -0.90 -1.07 -0.20; Al(s) 0.07 -3.39 0.10"}}, "notes": ["No barrier was sought between the gas and its adsorbed state."], "run_times": ["a search for a fragment's poses with the learned potential PET-MAD (66 atoms): 121 s on 16 vCPUs (AMD EPYC).", "a search for a step's saddles with the learned potential PET-MAD (66 atoms): 721 s on 16 vCPUs (AMD EPYC).", "rev-vdW-DF2 search for a saddle and its ends in our DFT code, with the learned potential PET-MAD choosing the steps (66 atoms): 550 s on 16 vCPUs (AMD EPYC).", "rev-vdW-DF2 relaxation of a slab in our DFT code (64 atoms): 17 s on 16 vCPUs (AMD EPYC).", "rev-vdW-DF2 single point on a slab in our DFT code, with a search for lower electronic states, 3 runs (64 to 66 atoms): 11 to 325 s each on 16 vCPUs (AMD EPYC).", "r²SCAN+rVV10 single point on a slab in our DFT code, with a search for lower electronic states, 2 runs (64 to 66 atoms): 62 to 124 s each on 16 vCPUs (AMD EPYC).", "optB88-vdW single point on a slab in our DFT code, with a search for lower electronic states, 2 runs (64 to 66 atoms): 23 to 46 s each on 16 vCPUs (AMD EPYC).", "RPBE single point on a slab in our DFT code, with a search for lower electronic states, 2 runs (64 to 66 atoms): 15 to 28 s each on 16 vCPUs (AMD EPYC).", "searches for saddles and their ends with a learned potential, and not DFT (66 atoms): 37 s on one shared H100.", "rev-vdW-DF2 force constants of an adsorbate by finite differences in our DFT code (66 atoms): 128 s on 16 vCPUs (AMD EPYC)."]}